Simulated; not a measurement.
{"formula": "Ba8IrAu2", "space_group": "C2/m", "property": "Bader charges", "method": {"name": "r²SCAN, with Bader's analysis of the density", "program": "our DFT code", "known_error": "In our tests on over 100 crystals, our DFT code's and VASP's mean charges of an element differed by 0.01 e in the median, and by about 0.3 e at most, in perchlorates, where our DFT code's match a calculation with all the electrons."}, "notes": ["Sites are numbered by element in the order of the structure's list, and are given only where an element's atoms differ by 0.05 e or more.", "A Bader charge is not an oxidation state: in a salt it's usually smaller, and in an alloy it also counts how the atoms share the space.", "Our own script averages the atoms' charges, and gives any maximum of the density on a bond between two like atoms of a non-metal or metalloid to those atoms.", "Electrons between the atoms, as in an electride, count as an atom's unless the density has a maximum there.", "The values leave out spin–orbit coupling."], "caution": "The crystal's structure or ground state is in some doubt; see the notes after the results.", "values": {"mean_charges_e": {"Ba": 0.66, "Ir": -2.16, "Au": -1.55}, "charges_of_unlike_sites_e": {"Ba1": 0.74, "Ba2": 0.09, "Ba3": 0.9}, "mean_basin_volumes_Å3": {"Ba": 50.6, "Ir": 47.7, "Au": 49.1}}, "structure": {"cell": {"a": 15.807, "b": 9.345, "c": 7.89, "beta": 109}, "sites": [["Ba", "4i", 0.121, 0, 0.7692], ["Ba", "4i", 0.3751, 0, 0.2609], ["Ba", "8j", 0.1213, 0.2278, 0.2467], ["Ir", "2a", 0, 0, 0], ["Au", "4i", 0.258, 0, 0.5247]], "relaxed_in": "r²SCAN", "starting_structure": "a calculated one from the Alexandria database"}, "ground_state": {"method": "r²SCAN", "program": "our DFT code", "energy_above_hull_meV_per_atom": 18, "magnetic_order": "none"}, "notes_on_the_results": {"notes": ["The remaining notes are on the crystal's structure and ground state.", "Started from a learned potential's guess instead, DFT relaxes the crystal into another form, with space group C2/m and 47.92 Å³ per atom, which is 4 meV per atom lower."]}, "run_times": {"this_property": ["Our DFT code, r²SCAN single point with Bader charges (11 atoms, 168 k-points): 28 s on 16 vCPUs (AMD EPYC)."]}}